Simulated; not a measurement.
{"step": "a step that breaks Ga9–O130, Ga14–O130 and O146–H250 and forms O130–H250, which the search gave in place of O–H → H on another O, sought towards the channel's middle, in a cell of charge +1", "site": "one of the stack's own O atoms", "place": "1.3 Å into the amorphous SiO₂ from interface 2, β-Ga₂O₃(-201) over amorphous SiO₂", "stack": "amorphous SiO₂ on β-Ga₂O₃(-201)", "model": "The clean cell has 249 atoms and is 10.6 × 10.6 Å in the plane. It repeats 14 Å of β-Ga₂O₃ and 13 Å of amorphous SiO₂, with no vacuum. The periodic stack has 14 Å of β-Ga₂O₃(-201), at its own lattice, and 13 Å of amorphous SiO₂, with two abrupt interfaces and no hydrogen. The glass was melted and quenched between the crystal's faces, with springs to keep the crystal whole, on the learned potential NEP89, and then annealed on the learned potential PET-MAD, while a restraint kept the layers from polarising along the normal. This one was chosen from 8 that r²SCAN relaxed, by their energies, gaps, built-in fields and odd coordinations. r²SCAN aged it by keeping whichever of 210 local disturbances lowered it, and relaxed its atoms and its period. In r²SCAN its highest filled orbital is a tail state, mostly on one O atom. It is one model of many possible local structures. In HSE06 the clean stack has filled states on O up to 0.4 eV over the crystal's valence edge, which can take a hole from a defect.", "method": "Plane-wave PAW DFT in our DFT code, with waves that fade out about a cutoff of 510 eV and end at 561, the one k-point (¼, ¼, ¼) and 0.01 eV of Gaussian smearing. A model of springs sketched routes for this step, with its possible partners and the sides from which they meet. PET-MAD and another learned potential followed those, and proposed 6 routes. The meta-GGA r²SCAN took a single point at each one's top, and relaxed the ends of each, with all atoms free in a fixed lattice. It ran a climbing-image nudged elastic band of five inner images on 2 of them, and the one with about the lowest top is given, with a preference for the named bonds and for low ends. The screened hybrid HSE06 then relaxed that route's ends and band again. The values in the double range-separated hybrid HISS are single points on HSE06's structures. A charge's periodic images are removed by this study's own solution of Komsa and Pasquarello's model for layered dielectrics. A band edge is the bulk's in the same functional, lined up by the potential in its layer. Every functional's start, top and end were solved with a search for lower electronic states. This is one step at one site of one model, and another mechanism can be lower. The energies have no vibrations, tunnelling or temperature.", "known_errors": "Against 10 measured activation energies of H₂'s reaction with dangling bonds and of the H's loss, with zero-point terms, HSE06 was 0.35 eV off on average (16% of their size). That missed our marks, but beat predicting no change between like cases. The others' mean misses were: HISS 0.36 eV (17%), r²SCAN 0.39 eV (18%). At the Si and Ge of a channel, its barriers counted from H₂ in the gas were on average 0.33 eV too low (21%), and its energies to free an H atom 0.48 eV too high (18%). Some of the measured barriers count from H₂ dissolved in the oxide, which could move that first error by 0.1 eV (6%) either way. Those are all in Si, SiGe, SiC or SiO₂, and no other material's, passivant's or step's energy was checked. In 162 cases drawn at random, a wider search from another seed found a top over 0.1 eV lower in r²SCAN for 11, by up to 1.05 eV (65% of its barrier). In 124 cases, VASP's r²SCAN barrier on the same structures differed by 0.01 eV on average (0.9%).", "notes": ["The path was begun for the named step, so a more direct one between these ends can be much lower.", "In HSE06 and r²SCAN the step between the relaxed ends differs from its name, as O146–H250 also breaks and O186–H250 is parted at both ends.", "In r²SCAN another route's end, with the products placed otherwise, lies 0.62 eV under this one's, so the barrier from there is that much higher."], "conventions": "The reaction energy is the end's less the start's. Each is this route's own local minimum, with the reactants or the products side by side, and their lowest form can lie well under it. Atoms keep their numbers in the clean stack, but for added ones and the site's own H, which follow those, and z runs across the layers. Each near atom is given in one periodic image, so a bond may cross the cell's edge. An IAO charge is an atom's charge in our DFT code's intrinsic atomic orbitals. This thin cell's gap is wider than the bulk's, so it can hold a carrier on atoms that it would leave in a thick layer.", "bonds_in_HSE06": {"broken": ["Ga9–O130", "Ga14–O130", "O146–H250"], "formed": ["O130–H250"]}, "barrier_eV": {"HSE06": 0.76, "HISS": 0.79, "r²SCAN": 0.76}, "reverse_barrier_eV": {"HSE06": 0.13, "HISS": 0.2, "r²SCAN": 0.11}, "reaction_energy_eV": {"HSE06": 0.62, "HISS": 0.59, "r²SCAN": 0.65}, "agreement_of_the_functionals": {"spread_of_the_barrier": "0.03 eV, or 4% of HSE06's barrier", "all_give_the_reaction_energy_one_sign": true}, "paths": {"HSE06": {"distance_along_it_angstrom": [0.0, 0.43, 0.93, 1.37, 1.79, 2.17, 2.57], "uncorrected_energy_eV": [0.0, 0.04, 0.25, 0.55, 0.79, 0.67, 0.65], "lengths_angstrom": {"Ga9–O130": [2.11, 2.14, 2.23, 2.41, 2.63, 2.63, 2.58], "Ga14–O130": [2.23, 2.27, 2.36, 2.39, 2.4, 2.49, 2.54], "O130–H250": [2.49, 2.43, 2.11, 1.69, 1.23, 1.02, 1.0], "O146–H250": [0.99, 0.98, 0.97, 0.99, 1.19, 1.51, 1.58], "O186–H250": [1.69, 1.79, 2.03, 2.25, 2.36, 2.35, 2.35]}}, "r²SCAN": {"distance_along_it_angstrom": [0.0, 0.43, 0.93, 1.35, 1.79, 2.13, 2.52], "uncorrected_energy_eV": [0.0, 0.03, 0.24, 0.53, 0.79, 0.7, 0.68], "lengths_angstrom": {"Ga9–O130": [2.11, 2.13, 2.2, 2.36, 2.6, 2.61, 2.55], "Ga14–O130": [2.22, 2.26, 2.36, 2.4, 2.41, 2.49, 2.54], "O130–H250": [2.49, 2.44, 2.12, 1.72, 1.23, 1.03, 1.01], "O146–H250": [0.99, 0.99, 0.97, 0.99, 1.2, 1.5, 1.57], "O186–H250": [1.7, 1.79, 2.02, 2.23, 2.35, 2.35, 2.35]}}}, "hydrogen's_vibrations_in_r²SCAN": {"moving_atoms_with_all_others_held": ["H250"], "harmonic_modes_per_cm": {"start": [927, 1102, 3100], "top": ["598i", 1272, 1574], "end": [874, 1415, 2694]}, "zero_point_energy_to_add_eV": {"barrier": {"H": -0.141, "D": -0.1}, "reverse_barrier": {"H": -0.132, "D": -0.094}, "reaction_energy": {"H": -0.009, "D": -0.006}}}, "rates": {"about": "Estimates as (kT/h) exp(−barrier/kT), with any zero-point term above, and with no entropy or tunnelling. They are for atoms that already lie as at that end, so the supply of a reactant isn't in them. A barrier under 0.15 eV has none, nor has a path with no top between its ends, or an end that is held or that lies over a dip. The isotope ratio is from the harmonic partition functions of the modes above. An error of 0.1 eV is a factor of 18 at 125 °C, and of 6 at 400 °C.", "forward at 125 °C": {"log10_per_second": {"HSE06": 5.1, "HISS": 4.7, "r²SCAN": 5.1}, "spread_in_decades": 0.4, "rate_over_that_with_D_for_every_moving_H": 3.6}, "forward at 400 °C": {"log10_per_second": {"HSE06": 8.5, "HISS": 8.3, "r²SCAN": 8.5}, "spread_in_decades": 0.2, "rate_over_that_with_D_for_every_moving_H": 2.3}}, "electrons_in_HSE06": {"gap of β-Ga₂O₃, eV": 4.19, "start": {"iao_charges": {"H250": 0.4, "O130": -0.81, "O186": -0.9}}, "top": {"iao_charges": {"H250": 0.38, "O130": -0.81, "O186": -0.92}}, "end": {"iao_charges": {"H250": 0.39, "O130": -0.76, "O186": -0.92}}}, "ends_in_HSE06": {"start": [{"atom": "H250", "bonds_angstrom": {"O146": 0.99}}, {"atom": "O130", "bonds_angstrom": {"Si173": 1.643, "Ga9": 2.113, "Ga15": 2.213, "Ga14": 2.226}, "bond_angles_degrees": [88.1, 92.2, 96.9, 114.8, 124.9, 131.1]}, {"atom": "O186", "bonds_angstrom": {"Si173": 1.658, "Si151": 1.668}, "bond_angles_degrees": [134.4]}], "end": [{"atom": "H250", "bonds_angstrom": {"O130": 1.004}}, {"atom": "O130", "bonds_angstrom": {"H250": 1.004, "Si173": 1.665}, "bond_angles_degrees": [102.0]}, {"atom": "O186", "bonds_angstrom": {"Si173": 1.612, "Si151": 1.634}, "bond_angles_degrees": [145.7]}]}, "near_atoms_in_HSE06_angstrom": {"start": {"H250": [0.12, 0.73, -0.73], "O146": [-0.25, 1.19, 0.07], "O130": [0.35, -1.48, 0.4], "Ga14": [0.77, 0.27, 1.7], "Si173": [0.57, -1.71, -1.21], "O186": [0.06, -0.36, -2.02], "Ga1": [-2.17, 1.13, -0.22], "O123": [2.34, 0.58, 0.69], "O106": [-0.97, -0.18, 2.4], "O150": [-2.55, -0.65, 0.0], "Ga15": [-1.58, -1.7, 1.46], "Ga5": [0.0, 3.08, -0.15], "O218": [2.04, -2.04, -1.75], "O115": [1.74, -1.06, 2.7], "O199": [-1.65, 2.85, -1.15], "O237": [-0.31, -3.0, -1.6], "Ga9": [1.47, -2.78, 1.64], "Si151": [-0.74, -0.09, -3.46], "O131": [3.06, -2.25, 0.74], "O117": [-0.36, -3.04, 2.53], "O216": [-2.3, -0.22, -3.05], "O229": [-0.21, 1.28, -4.13], "O191": [-0.49, -1.25, -4.52]}, "top, those over 0.1 Å from the start": {"H250": [0.0, 0.0, 0.0], "O146": [-0.32, 1.12, 0.23], "O130": [0.2, -1.2, 0.16], "Ga14": [0.78, 0.35, 1.9], "Si173": [0.52, -1.67, -1.39], "O186": [-0.04, -0.46, -2.31], "O123": [2.3, 0.59, 0.79], "O106": [-0.96, -0.24, 2.48], "Ga5": [0.02, 2.94, -0.13], "O218": [2.05, -1.93, -1.81], "O237": [-0.21, -3.09, -1.54], "Ga9": [1.51, -2.85, 1.75], "Si151": [-0.87, -0.1, -3.67], "O216": [-2.43, -0.21, -3.21], "O229": [-0.35, 1.31, -4.28], "O191": [-0.65, -1.2, -4.8]}, "end, those over 0.1 Å from the start": {"H250": [0.16, -0.31, -0.04], "O146": [-0.28, 1.17, 0.31], "O130": [0.28, -1.3, 0.07], "Ga14": [0.75, 0.43, 1.88], "Si173": [0.57, -1.8, -1.49], "O186": [0.01, -0.58, -2.38], "Ga1": [-2.08, 1.12, -0.1], "O123": [2.31, 0.62, 0.79], "O106": [-0.97, -0.23, 2.49], "Ga15": [-1.67, -1.7, 1.52], "Ga5": [0.02, 2.96, -0.09], "O218": [2.11, -2.06, -1.85], "O237": [-0.2, -3.2, -1.57], "Ga9": [1.51, -2.81, 1.76], "Si151": [-0.85, -0.15, -3.7], "O216": [-2.39, -0.24, -3.23], "O229": [-0.3, 1.26, -4.28], "O191": [-0.65, -1.23, -4.86]}}, "other_routes_in_r²SCAN": ["Its start relaxed to the end's bonds, or most of the way.", "Its start relaxed to the end's bonds, or most of the way.", "Its top lies 0.28 eV over the given one's, and in it O146–H250 also breaks and O186–H250 doesn't change as named."], "run_times": ["r²SCAN relaxation in our DFT code (249 atoms): 51 s on 16 vCPUs (AMD EPYC).", "r²SCAN single point with a search for lower states in our DFT code, 4 runs (249 to 250 atoms): 101 to 661 s each on 16 vCPUs (AMD EPYC, Intel Xeon).", "sketches of the reaction's routes from a model of springs: 5 s on 2 vCPUs (AMD EPYC).", "searches for saddles and their ends with a learned potential, and not DFT (250 atoms): 21 s on one shared H100.", "r²SCAN single point in our DFT code, 6 runs (250 atoms): 48 to 98 s each on 16 vCPUs (AMD EPYC, Intel Xeon).", "r²SCAN relaxation of a reaction's end in our DFT code, 12 runs (250 atoms): 97 to 329 s each on 16 vCPUs (AMD EPYC, Intel Xeon).", "search of the reaction's routes with the learned potential PET-MAD (250 atoms): 855 s on 16 vCPUs (Intel Xeon).", "r²SCAN elastic band in our DFT code, 2 runs (250 atoms): 871 to 994 s each on 16 vCPUs (Intel Xeon).", "HSE06 relaxation in our DFT code (249 atoms): 293 s on 16 vCPUs (AMD EPYC).", "HSE06 single point with a search for lower states in our DFT code (249 atoms): 37 s on one H200.", "HSE06 relaxation of a reaction's end in our DFT code, 2 runs (250 atoms): 455 to 804 s each on 16 vCPUs (Intel Xeon).", "HSE06 elastic band in our DFT code (250 atoms): 1,753 s on 32 vCPUs (AMD EPYC).", "HSE06 single point with a search for lower states in our DFT code, 3 runs (250 atoms): 35 to 36 s each on one H100.", "HISS single point with a search for lower states in our DFT code, 4 runs (249 to 250 atoms): 53 to 61 s each on one H100.", "r²SCAN displacements of hydrogen in our DFT code, 3 runs (250 atoms): 171 to 639 s each on 16 vCPUs (AMD EPYC, Intel Xeon)."]}